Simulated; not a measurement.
{"formula": "Cs3Bi2I6Cl3", "space_group": "P-3m1", "property": "relaxed structure and ground state", "method": {"name": "r²SCAN", "program": "VASP 6.6.1", "in_general": "The crystal is relaxed with density functional theory in VASP, a plane-wave PAW code, using r²SCAN, a meta-GGA functional, with spin. DFT starts from a learned potential's guess (PET-MAD or PET-OMat) where that lies near the starting structure, and from the starting structure too where the guess goes far. A few collinear magnetic orders are tried wherever a moment survives, and the relaxation keeps the starting symmetry unless such an order lowers it. All this is at 0 K, for perfectly ordered crystals, without zero-point energy, spin–orbit coupling, a Hubbard U or long-range dispersion forces. VASP gives the energies, forces and stresses, and our own optimiser moves the atoms and the cell, with the stress corrected for the finite cutoff.", "caveats": ["Spin–orbit coupling, which is left out, may narrow this gap. In our tests on 266 insulators with bismuth, pooled over methods from PBE and r²SCAN to hybrids and G₀W₀, it took 0.45 eV off the gap in the median, and up to 1.7."]}, "values": {"volume_Å3_per_atom": 43.48, "density_g_per_cm3": 4.59, "formation_energy_eV_per_atom": -1.304, "cohesive_energy_eV_per_atom": 2.58, "band_gap_eV": 2.39, "least_direct_gap_eV": 2.42, "magnetic_order": "none"}, "structure": {"cell": {"a": 8.34, "c": 10.106}, "sites": [["Cs", "1a", 0, 0, 0], ["Cs", "2d", "1/3", "2/3", 0.3117], ["Bi", "2d", "1/3", "2/3", 0.8369], ["I", "6i", 0.1646, 0.8354, 0.6737], ["Cl", "3e", 0.5, 0, 0]], "relaxed_in": "r²SCAN", "starting_structure": "a calculated one, made by putting other elements into a structure from the Materials Project or the Crystallography Open Database and relaxing it with the learned potential PET-OMat", "before_relaxation": {"space_group": "P-3m1", "cell": {"a": 8.418, "c": 10.367}, "sites": [["Cs", "1a", 0, 0, 0], ["Cs", "2d", "1/3", "2/3", 0.3162], ["Bi", "2d", "1/3", "2/3", 0.8423], ["I", "6i", 0.1659, 0.8341, 0.679], ["Cl", "3e", 0.5, 0, 0]]}}, "notes_on_the_results": {"notes": ["Relaxed Cs₃Bi₂I₆Cl₃: space group P-3m1, 14 atoms in the primitive cell, 43.48 Å³ per atom, 4.59 g/cm³", "Neighbours: Cs1 has 6 I at 4.07 Å and 6 Cl at 4.17 Å [CsI₆Cl₆ cuboctahedron]. Cs2 has 3 Cl at 3.96 Å and 9 I (6 at 4.17 and 3 at 4.40 Å) [CsCl₃I₉ cuboctahedron]. Bi has 3 Cl at 2.92 Å and 3 I at 2.94 Å. I has 1 Bi at 2.94 Å and 4 Cs (1 at 4.07, 2 at 4.17 and 1 at 4.40 Å). Cl has 2 Bi at 2.92 Å (180° apart) and 4 Cs (2 at 3.96 and 2 at 4.17 Å).", "Formation energy: −1.304 eV per atom, from bcc Cs (space group Im-3m), rhombohedral Bi (space group R-3m), solid I₂ (space group Cmce) and Cl₂ molecules.", "Magnetism: no moments survive from a start with parallel spins.", "Band gap (r²SCAN): 2.39 eV, indirect, from a point near k = (0.11, 0.09, 0) to Γ. At their nearest, the two edges' k-points lie 0.15 Å⁻¹ apart. The least direct gap is 2.42 eV, at Γ. Spin–orbit coupling, which is left out, may narrow this gap. In our tests on 266 insulators with bismuth, pooled over methods from PBE and r²SCAN to hybrids and G₀W₀, it took 0.45 eV off the gap in the median, and up to 1.7. Here k is in the reciprocal axes of the conventional cell."]}, "run_times": {"this_calculation": ["The learned potential PET-MAD, first guess at the structure, which DFT may not use (14 atoms): 13 s on 4 vCPUs (Intel Xeon).", "VASP, r²SCAN single point (14 atoms, 18 k-points, spin-polarised, light settings): 5.4 min on 4 vCPUs (Intel Xeon).", "The learned potential PET-OMat, finite-difference Hessian to precondition DFT's relaxation, 2 runs (14 atoms): 9 to 10 s each on 4 vCPUs.", "VASP, r²SCAN relaxation, 2 runs (14 atoms, 3 steps): 3.6 min (36 k-points) and 4.7 min (18 k-points) on 16 vCPUs.", "VASP, r²SCAN single point with band energies (14 atoms, 18 k-points, bands at 79 k-points): 7.6 min on 16 vCPUs (Intel Xeon).", "Together these used 4.6 vCPU-hours."]}}